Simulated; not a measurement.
{"formula": "FeCo6Ni5", "space_group": "Immm", "property": "magnetic ground state among collinear orders", "method": {"name": "r²SCAN", "program": "dft", "known_error": "On metals of V to Ni other than oxides and halides in our tests, it told rightly whether a magnet has a net moment or is an antiferromagnet in 82 of 96, made strong magnets' net moments 14% too large on average, and gave moments to 13 of 22 that have no magnetic order. Its competing phases and elements may have used any of our builds. Put on one zero, their energies agreed within 0.13 meV per atom in nine of ten, but about one magnetic run in fifty ended in another state."}, "notes": ["The moments are spins alone, and a site's is that within a sphere whose radius is about 0.4 of its atom's shortest bond.", "A label such as Co1 counts that element's sites, in the structure's order.", "Moments that are too large can reverse the polarisation's sign, as they do in iron.", "r²SCAN puts the magnetic metals Cr, Fe and Co too low in energy beside many of their compounds, so one that has been made can seem unstable, most of all where that element is among its competing phases.", "In our tests r²SCAN made most magnetic metals' net moments too large, a few by over half. A weak moment can be several times too large, and even a large one may not be real."], "caution": "Some of these results are doubtful; see the notes after them.", "values": {"magnetic_order": "ferromagnetic", "kind_of_order_is_decided_in_this_method": true, "net_moment_μB_per_formula_unit": 17.53, "magnetisation_T": 1.58, "site_moments_μB": {"Fe": 2.98, "Co1": 1.96, "Co2": 2.0, "Ni1": 0.8, "Ni2": 0.76, "Ni3": 0.77}, "spin_polarisation_at_fermi_level_percent": -66, "list_of_orders": [{"order": "parallel spins", "energy_meV_per_magnetic_atom": 0}, {"order": "Co opposed to Fe (spins opposed in none of the Co2–Co2 pairs at 2.43 Å, none of the Co1–Co2 pairs at 2.45 Å and all of the Co1–Fe pairs at 2.49 Å)", "energy_meV_per_magnetic_atom": 105}, {"order": "spins opposed in all of the Co2–Co2 pairs at 2.43 Å, none of the Co1–Co2 pairs at 2.45 Å and none of the Co1–Fe pairs at 2.49 Å", "energy_meV_per_magnetic_atom": 110}]}, "structure": {"cell": {"a": 3.383, "b": 7.227, "c": 10.562}, "sites": [["Fe", "2a", 0, 0, 0], ["Co", "4h", 0, 0.2466, 0.5], ["Co", "8l", 0, 0.2513, 0.1676], ["Ni", "2d", 0.5, 0, 0.5], ["Ni", "4i", 0, 0, 0.3329], ["Ni", "4j", 0.5, 0, 0.1703]], "relaxed_in": "r²SCAN", "starting_structure": "a calculated one from the Alexandria database"}, "ground_state": {"method": "r²SCAN", "program": "dft", "energy_above_hull_meV_per_atom": 46}, "notes_on_the_results": {"notes": ["By their coarse meshes of k-points, the list's energies can be several meV off.", "The polarisation is averaged over about 0.1 eV, and is negative since it favours the minority spin.", "This is the lowest state found from 17 collinear starts. The list's distances and energies, per Fe or Co or Ni atom, are from rougher runs with fewer k-points, on the structure relaxed from parallel spins. With the two compared states relaxed and with the full k-points, the best other state (spins opposed in all of the Co2–Co2 pairs at 2.43 Å, none of Co1–Co2 at 2.45 Å and none of Co1–Fe at 2.49 Å) lies 97 meV per Fe or Co or Ni atom higher. The list leaves out further states, from +131 up."]}}